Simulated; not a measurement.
{"formula": "NiMnIO6", "space_group": "C2/c", "property": "relaxed structure and formation energy", "method": {"name": "r²SCAN+U (U = 2.4 eV on Ni and 1.7 eV on Mn)", "program": "our DFT code", "known_error": "On oxides and halides with a U in our tests, it missed measured formation enthalpies by 0.03 eV per atom and volumes by 1% on average. Its competing phases and elements may have used any of our builds. Put on one zero, their energies agreed within 0.13 meV per atom in nine of ten, but about one magnetic run in fifty ended in another state."}, "notes": ["A learned potential took the relaxation's first steps, and DFT finished it. No distortion of lower symmetry was looked for, except any that an order of spins or orbitals brings, so the crystal may be unstable against one.", "The values with spin–orbit coupling rest on a further run, with no atom moved and the spins started along c. All the others leave it out. In our tests on six compounds, our DFT code and VASP differed by 0.01 eV per atom on average in the coupling's effect on the formation energy.", "The hull is built from a list of measured and predicted phases of these elements, in the same method. Most of those were relaxed by a learned potential and then loosely by DFT, which in a few left the potential's cell as it was.", "The energies of the metals with a U, and of O₂, F₂ and Cl₂, each have a shift that is fitted to measured formation enthalpies.", "A label such as O1 counts that element's sites, in the structure's order.", "Our list of phases has no other structure of this formula, so none was compared.", "In our tests on oxides, the gap in r²SCAN with a U missed measured ones by 0.5 eV on average, and was about as often too wide as too narrow.", "r²SCAN+U can choose the wrong magnetic order, or give one to a crystal that really has none.", "With a U, an order of the d orbitals can distort a crystal far more than it really does."], "caution": "Some of these results are doubtful; see the notes after them.", "values": {"formation_energy_eV_per_atom": -1.0, "energy_above_hull_meV_per_atom": 79, "band_gap_eV": 0.06, "gap_is_direct": false, "least_direct_gap_eV": 0.15, "density_g_per_cm3": 5.79, "volume_Å3_per_atom": 10.72, "magnetic_order": "ferromagnetic", "kind_of_order_is_decided_in_this_method": false, "net_moment_μB_per_formula_unit": 6.0, "formation_energy_with_spin_orbit_eV_per_atom": -0.99, "band_gap_with_spin_orbit_eV": 0.06, "dimensions_of_bonding": 3, "is_polar": false, "nearest_neighbours_Å": {"I–O": 1.85, "Ni–O": 2.0, "Mn–O": 2.02}, "neighbours": {"Ni": "6 O (2 at 2.00, 2 at 2.01 and 2 at 2.04 Å) [NiO₆ octahedron, angles 80 to 96°]", "Mn": "6 O (4 at 2.02 and 2 at 2.23 Å) [MnO₆ octahedron, uneven bonds, angles 85 to 95°]", "I": "6 O (2 at 1.85 and 4 at 1.91 Å) [IO₆ octahedron, angles 86 to 93°]", "O1": "1 I at 1.91 Å, 1 Ni at 2.01 Å and 1 Mn at 2.02 Å", "O2": "1 I at 1.91 Å, 1 Mn at 2.02 Å and 1 Ni at 2.04 Å", "O3": "1 I at 1.85 Å, 1 Ni at 2.00 Å and 1 Mn at 2.23 Å"}, "shortest_distances_of_other_pairs_Å": {"Ni–Mn": 3.54}, "lowest_mixture_of_other_formulas": [{"formula": "Ni(IO3)2", "space_group": "P2_1", "share_of_atoms": 0.5, "formation_energy_eV_per_atom": -0.627, "structure_is_from": "the Materials Project"}, {"formula": "NiMnO3", "space_group": "R-3", "share_of_atoms": 0.278, "formation_energy_eV_per_atom": -1.655, "structure_is_from": "the Materials Project"}, {"formula": "MnO2", "space_group": "P4_2/mnm", "share_of_atoms": 0.167, "formation_energy_eV_per_atom": -1.836, "structure_is_from": "the Materials Project"}, {"formula": "O2", "share_of_atoms": 0.056}], "energy_above_that_mixture_meV_per_atom": 79}, "structure": {"cell": {"a": 5.006, "b": 8.742, "c": 8.825, "beta": 92.15}, "sites": [["Ni", "4e", 0, 0.3451, 0.25], ["Mn", "4a", 0, 0, 0], ["I", "4e", 0, 0.6785, 0.25], ["O", "8f", 0.1605, 0.4808, 0.8705], ["O", "8f", 0.1624, 0.1645, 0.872], ["O", "8f", 0.1985, 0.1807, 0.3655]], "relaxed_in": "r²SCAN+U (U = 2.4 eV on Ni and 1.7 eV on Mn)", "before_relaxation": {"source": "a calculated one from the Alexandria database", "space_group": "P-31c", "cell": {"a": 5.092, "c": 9.065}, "sites": [["Ni", "2c", "1/3", "2/3", 0.25], ["Mn", "2b", 0, 0, 0], ["I", "2d", "2/3", "1/3", 0.25], ["O", "12i", 0.0167, 0.3596, 0.6328]]}}, "notes_on_the_results": {"notes": ["The crystal's relaxation began in space group P-31c with 18 atoms in the primitive cell, and didn't keep that symmetry.", "Through its 6 O, Ni shares edges with 3 I, and corners with 6 Mn. Through its 6 O, Mn shares corners with 6 Ni and 6 I. Through its 6 O, I shares edges with 3 Ni, and corners with 6 Mn.", "The formation energy is relative to Ni's fitted energy, Mn's fitted energy, solid I₂ and O₂'s fitted energy.", "The magnetic order is undecided, since the lowest states are too close to rank with confidence.", "The gap depends on the order: in r²SCAN+U and on the same k-points, another state, with opposed spins and no net moment, has a gap of 0.57 eV.", "Occupations of the d shells' natural orbitals, out of 1 for each spin, with U = 1.7 eV on Mn and 2.4 eV on Ni: Ni, majority 1.00 × 2, 0.99, 0.98, 0.97 and minority 0.99 × 3, 0.17, 0.16; Mn, majority 1.00, 0.99 × 2, 0.97, 0.57 and minority 0.18, 0.11, 0.06, 0.04 × 2.", "The electrons with a U may settle in several states, and this is the lowest that a search found in this cell. The orbitals with a U have less symmetry than the starting structure, and the atoms were free to follow.", "The band gap is indirect, from a point near k = (0.51, 0, 0.39) to a point near k = (0.37, 0, 0.31). At their nearest, the two edges' k-points lie 0.18 Å⁻¹ apart. Both edges of the gap belong to the majority spin. The least direct gap within one spin lies at a point near k = (0.39, 0, 0.36). Here k is in the reciprocal axes of the conventional cell.", "Spin–orbit coupling changes the gap by at most a third, and on average narrows the direct gaps by under a third of the least one, so the bands are taken not to be inverted by it."]}, "run_times": {"relaxation_and_ground_state": ["The learned potential PET-OMat, first guess at the structure, which DFT may not use (18 atoms): 8 s on 4 vCPUs (Intel Xeon).", "Our DFT code, r²SCAN+U single point, 10 runs (spin-polarised): from 11 s (18 atoms, 48 k-points) to 40 s (36 atoms, 16 k-points, light settings) on 4 vCPUs (Intel Xeon), summing to 4.5 min.", "Our DFT code, r²SCAN+U single point, 36 runs (spin-polarised): from 11 s (18 atoms, 196 k-points, light settings) to 5.7 min (72 atoms, 144 k-points) on 16 vCPUs (Intel Xeon), summing to 44 min.", "Our DFT code, r²SCAN+U search for the lowest filling of the orbitals, 3 runs (spin-polarised, light settings): from 22 s (18 atoms, 18 k-points) to 58 s (36 atoms, 12 k-points) on 4 vCPUs (Intel Xeon), summing to 1.9 min.", "Our DFT code, r²SCAN+U relaxation, 12 runs (spin-polarised): from 30 s (18 atoms, 320 k-points, 6 steps) to 4.7 min (36 atoms, 90 k-points, 13 steps) on 16 vCPUs (Intel Xeon), summing to 24 min.", "Our DFT code, r²SCAN+U single point (18 atoms, 196 k-points, spin-polarised, light settings): 33 s on 16 vCPUs (Intel Xeon).", "Our DFT code, r²SCAN+U single point with band energies, 4 runs (18 atoms, spin-polarised): from 22 s (160 k-points, bands at 21 k-points) to 61 s (500 k-points, bands at 336 k-points) on 16 vCPUs (Intel Xeon), summing to 2.8 min.", "Our DFT code, r²SCAN+U+SOC single point with band energies, 2 runs (18 atoms, 160 k-points): 1.7 min (bands at 21 k-points) and 2.0 min (with a search for the band edges over many further k-points) on 16 vCPUs (Intel Xeon).", "Together these used 21 vCPU-hours."]}}